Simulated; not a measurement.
{"formula": "MnZn5", "space_group": "Cmmm", "property": "plasma frequency and Fermi velocity", "method": {"name": "r²SCAN", "program": "The DFT code and BoltzTraP2 26.3.1", "known_error": "In our tests on 28 metals, its plasma frequencies missed the measured ones by 13% in the median and were mostly too high, most of all in the magnets Fe and FeSn, at 1.7 and 2.6 times the measured."}, "notes": ["BoltzTraP2 interpolated the bands from 551 irreducible k-points. The sums over the Fermi surface are at 300 K, without spin–orbit coupling. The plasma frequency is Drude's, unscreened. All electrons are taken to have one mean free path λ, which isn't calculated. Correlations that make electrons heavier are left out.", "These are the figures of the magnetic order that is given, and can change much with that order.", "The remaining notes are on the crystal's structure and ground state.", "A non-collinear magnetic order, of which none was calculated, may be lower.", "r²SCAN can give a metal moments that are too large, or that the real one lacks, and can choose the wrong order."], "caution": "The crystal's structure or ground state is in some doubt; see the notes after the results.", "structure": {"cell": {"a": 3.804, "b": 11.488, "c": 3.83}, "sites": [["Mn", "2a", 0, 0, 0], ["Zn", "2c", 0.5, 0, 0.5], ["Zn", "4i", 0, 0.3305, 0], ["Zn", "4j", 0, 0.1644, 0.5]], "relaxed_in": "r²SCAN", "starting_structure": "a calculated one from the Alexandria database"}, "values": {"plasma_frequency_eV": 5.03, "rms_fermi_velocity_1e5_m_per_s": 6.83, "resistivity_times_mean_free_path_1e-16_ohm_m2": 14.2, "lowest_plasma_frequency_eV": 4.17, "highest_plasma_frequency_eV": 6.02, "resistivity_times_mean_free_path_along_best_axis_1e-16_ohm_m2": 10.3, "resistivity_times_mean_free_path_along_worst_axis_1e-16_ohm_m2": 19.7}, "ground_state": {"method": "r²SCAN", "program": "dft", "energy_above_hull_meV_per_atom": 8, "magnetic_order": "antiferromagnetic"}, "notes_on_the_results": {"notes": ["The plasma frequency is 6.02 eV along a, 4.71 along b and 4.17 along c, with a root mean square of 5.03. On their own k-mesh, these sums have 0.29 states per eV and atom at the Fermi level.", "The resistivity times λ is 10.3 × 10⁻¹⁶ Ω m² along a, 15.8 along b and 19.7 along c, with a harmonic mean of 14.2.", "The remaining notes are on the crystal's structure and ground state.", "Against the structure on which the magnetic orders were first compared, the lowest one's relaxation strains the crystal by up to 1.3%."]}, "run_times": {"this_property": ["r²SCAN single point with band energies, 5 runs (12 atoms, 540 k-points, spin-polarised): from 17 s (bands at 88 k-points) to 39 s (bands at 320 k-points) on 16 vCPUs (AMD EPYC), summing to 2.7 min.", "BoltzTraP2, band interpolation and Boltzmann transport, 3 runs (12 atoms, 14 bands): from 10 s (88 irreducible k-points) to 14 s (551 irreducible k-points) on 4 vCPUs (Intel Xeon), summing to 36 s.", "Together these used 45 vCPU-minutes."]}}